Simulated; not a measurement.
{"step": "CH3CC* + O* → CH2CC* + OH*", "face": "Mo(321)", "about": "Part of a network of reactions for the thermal atomic layer deposition of Mo on itself. The slab was cut from the crystal at rev-vdW-DF2's lattice (a = 3.149 Å), and is 8.2 Å thick, with its lowest 45% of atoms held. It has narrow (110) terraces, between close-packed steps. In rev-vdW-DF2's tests of this slab with Cl, CO and an adatom, a finer k-mesh than the energies' moved an energy of adsorption by up to 0.02 eV (0.9%), a wider cell (where the site was the same) by 0.010 eV (0.5%), and more held layers by 0.007 eV (0.4%), where the percentages are of those energies' mean size.", "method": "Plane-wave PAW DFT in our DFT code. rev-vdW-DF2 made the structures and vibrations, from starts that learned potentials proposed, and r²SCAN+rVV10, optB88-vdW and RPBE are single points on those structures. optB88-vdW is close kin to rev-vdW-DF2, so their agreement shows little, and RPBE has no dispersion, so it binds large fragments too weakly. A star marks what is adsorbed. Each fragment is alone in its cell on a clean face, where a film that grows is crowded and rough. Energies are electronic, with no zero-point energy unless they say so. The slab is Mo66, with its lowest 30 atoms held, in a cell of 1.11 nm² by 25 Å, with a dipole correction. Its k-mesh is 2×2 shifted for structures and 3×3 for energies, which are extrapolated from a Gaussian smearing of 0.2 eV. Each energy had a search for lower electronic states. rev-vdW-DF2's also tested for a magnet, and the other methods have spin only where it found one. Wavenumbers are with the slab held still, so by the reduced mass the stretch of a bond to one of its atoms is too low, by up to about half where that atom is much the lighter. Reactants and products are each at their lowest found, and apart, from runs that aren't among those timed here. Atoms count as bonded within 1.22 times the sum of their covalent radii plus 0.1 Å, and hollows of different stacking aren't told apart.", "search": "The learned potential PET-MAD began 18 scans and 40 guesses with the bonds half made, and refined the lowest, which it also tried at 24 other places. Another learned potential climbed from 32 copies of the lowest tops. DFT tried 3 of the lowest paths, and a lower one may exist. Moves between sites and conformers are taken to be faster than the step. One calculator jumped between all these structures, which is the likely cause of any warning on its trajectory's energy.", "known_errors": ["Against 15 barriers of small molecules on Ru, Rh, Ir and NiAl, derived from measurements (three are those of functionals that match molecular beams, one of them RPBE), the mean absolute error was 0.41 eV (46% of the mean size) in rev-vdW-DF2, 0.50 (55%) in r²SCAN+rVV10, 0.35 (39%) in optB88-vdW and 0.16 (18%) in RPBE. On average rev-vdW-DF2 put the 7 from the gas 0.56 eV (77%) too low, the 5 splittings on the surface 0.29 eV (31%) too low and the 3 recombinations 0.28 eV (22%) too high. In rev-vdW-DF2, 29 differences between them of over 0.2 eV (0.87 on average) were 58% off, and 86% had the right sign. So rev-vdW-DF2 missed our pass mark (0.2 eV and 25%, with differences under 50% off and 85% right in sign). RPBE met it. Trends between faces are barely tested. No measured case had a halogen, a precursor or a large ligand, or was on Mo or a silicide.", "A random 162 steps were searched again on PET-MAD alone, about three times as hard and from another seed. In rev-vdW-DF2 its top was over 0.1 eV lower (about 14% of a typical barrier) in 24, and that much higher in 11. Only 10 of the lower ones were converged saddles that lead to the products, and those were at most 0.5 eV lower.", "As a test of the program alone, VASP made r²SCAN+rVV10 single points on the same structures for 1099 steps of smaller fragments without spin. Its barriers differed from our DFT code's by a mean 0.004 eV (0.6% of their mean size), and by at most 0.03."], "outcome": "The top is a saddle that was converged on DFT's forces, with a negative curvature along its mode. DFT relaxations from its two sides gave the structures before and after it. Those could stop at 0.05 eV/Å, so either may be a shelf and no true minimum.", "top_above_the_reactants_eV": {"rev-vdW-DF2": 1.41, "r²SCAN+rVV10": 1.55, "optB88-vdW": 1.46, "RPBE": 1.48, "range": "0.14 eV, 9% of their mean size (0.14 eV without RPBE)"}, "reaction_energy_eV": {"rev-vdW-DF2": 0.57, "r²SCAN+rVV10": 0.54, "optB88-vdW": 0.55, "RPBE": 0.44, "range": "0.13 eV, 25% of their mean size (0.03 eV without RPBE)", "signs": "agree"}, "rates": {"about": "By transition-state theory, at kT/h over the highest in free energy of the top and the two sides, with no tunnelling, diffusion or count of equivalent paths. Where two fragments meet, a constant is per site, and is to be multiplied by both coverages. The adsorbate's atoms vibrate harmonically on a rigid slab, with imaginary modes and those under 50 cm⁻¹ raised to that, which understates the entropy of what is loosely bound.", "°C": [200, 300, 400], "forward": {"rev-vdW-DF2_zero_point_change_to_the_top_eV": -0.13, "rev-vdW-DF2_prefactor_over_the_top_at_300_°C_per_s": "2.4e+12", "log10_rate_constant_per_s": {"rev-vdW-DF2": [-1.3, 1.1, 2.8], "r²SCAN+rVV10": [-2.8, -0.1, 1.8], "optB88-vdW": [-1.9, 0.6, 2.4], "RPBE": [-2.1, 0.5, 2.3], "range": [1.5, 1.2, 1.0], "range_without_RPBE": [1.5, 1.2, 1.0]}}, "backward": {"rev-vdW-DF2_zero_point_change_to_the_top_eV": -0.09, "rev-vdW-DF2_prefactor_over_the_top_at_300_°C_per_s": "1.5e+12", "log10_rate_constant_per_s": {"rev-vdW-DF2": [4.2, 5.6, 6.5], "r²SCAN+rVV10": [2.5, 4.2, 5.3], "optB88-vdW": [3.5, 5.0, 6.0], "RPBE": [2.1, 3.8, 5.1], "range": [2.1, 1.8, 1.4], "range_without_RPBE": [1.7, 1.4, 1.2]}}}, "in_rev-vdW-DF2": {"apart": {"CH3CC*": "C to 4 Mo; C to 3 Mo", "O*": "O to 3 Mo", "CH2CC*": "C to 4 Mo; C to 3 Mo; C to 1 Mo", "OH*": "O to 2 Mo"}, "along_the_path": {"before": {"eV_against_the_top_on_the_structures_mesh": -1.25, "parting_C3–H4_Å": 1.1, "forming_H4–O7_Å": 2.34, "bonded": "C to 4 Mo; C to 3 Mo; O to 2 Mo"}, "top": {"eV_against_the_top_on_the_structures_mesh": 0.0, "parting_C3–H4_Å": 1.53, "forming_H4–O7_Å": 1.16, "bonded": "C to 4 Mo; C to 3 Mo; O to 2 Mo"}, "after": {"eV_against_the_top_on_the_structures_mesh": -0.53, "parting_C3–H4_Å": 2.69, "forming_H4–O7_Å": 0.98, "bonded": "C to 4 Mo; C to 3 Mo; C to 1 Mo; O to 2 Mo"}}, "at_the_top": {"bonds_to_the_slab_Å": {"C1–Mo(s)": [2.07, 2.18, 2.22, 2.25], "C2–Mo(s)": [2.23, 2.24, 2.33], "O7–Mo(s)": [2.01, 2.08]}, "own_bonds_Å": {"C1–C2": 1.42, "C2–C3": 1.44, "C3–H5": 1.1, "C3–H6": 1.1, "H4–O7": 1.16}, "bader_charge_e": -2.16, "bader_charges_e": {"C1": -0.87, "C2": -0.52, "C3": -0.2, "H4": 0.45, "H5": 0.03, "H6": 0.02, "O7": -1.07}, "work_function_eV": {"clean": 4.45, "with_it": 4.5}, "d_band_centre_of_the_bonded_atoms_when_clean_eV": -0.2, "largest_move_of_a_slab_atom_Å": 0.23, "wavenumbers_cm-1": "1151i 136 182 307 328 363 398 478 495 531 551 603 874 960 1000 1225 1244 1311 1385 2961 3044", "structure_Å": "C1 0.00 0.00 0.09; C2 -0.42 1.29 0.49; C3 -0.95 1.73 1.76; H4 -1.74 0.42 1.87; H5 -0.25 1.76 2.61; H6 -1.73 2.50 1.78; O7 -2.28 -0.56 1.58; Mo(s) -1.42 0.80 -1.46; Mo(s) 0.71 -1.16 -1.47; Mo(s) 1.57 1.34 -0.72; Mo(s) -1.35 -1.71 0.12; Mo(s) -0.43 3.23 -0.63; Mo(s) -3.53 0.01 0.12"}}, "run_times": ["a search for a fragment's poses with the learned potential PET-MAD (72 atoms): 346 s on 16 vCPUs (Intel Xeon).", "a search for a step's saddles with the learned potential PET-MAD (73 atoms): 914 s on 16 vCPUs (AMD EPYC).", "rev-vdW-DF2 search for a saddle and its ends in our DFT code, with the learned potential PET-MAD choosing the steps, 2 runs (73 atoms): 775 to 1,202 s each on 16 vCPUs (Intel Xeon).", "rev-vdW-DF2 relaxation of a slab in our DFT code (66 atoms): 29 s on 16 vCPUs (AMD EPYC).", "rev-vdW-DF2 single point on a slab in our DFT code, with a search for lower electronic states, 3 runs (66 to 73 atoms): 16 to 318 s each on 16 vCPUs (AMD EPYC).", "r²SCAN+rVV10 single point on a slab in our DFT code, with a search for lower electronic states, 2 runs (66 to 73 atoms): 117 to 288 s each on 16 vCPUs (AMD EPYC, Intel Xeon).", "optB88-vdW single point on a slab in our DFT code, with a search for lower electronic states, 2 runs (66 to 73 atoms): 36 to 164 s each on 16 vCPUs (AMD EPYC, Intel Xeon).", "RPBE single point on a slab in our DFT code, with a search for lower electronic states, 2 runs (66 to 73 atoms): 34 to 89 s each on 16 vCPUs (AMD EPYC, Intel Xeon).", "searches for saddles and their ends with a learned potential, and not DFT (73 atoms): 20 s on one shared H100.", "rev-vdW-DF2 force constants of an adsorbate by finite differences in our DFT code, 2 runs (73 atoms): 259 to 408 s each on 16 vCPUs (AMD EPYC)."]}